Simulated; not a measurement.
{"formula": "SrY4Se5", "space_group": "C2/m", "property": "optical response and colour of a metal", "method": {"name": "r²SCAN+rVV10", "program": "dft", "known_error": "In our tests on 21 metals, its reflectance near 633 nm missed the measured one by 4 percentage points in the median, but by 19 to 28 in copper, TiN and AuAl₂, and in an earlier test by 38 in VN."}, "notes": ["The spectrum is that of independent particles, without local fields or spin–orbit coupling. The free electrons' damping isn't calculated, but taken as 0.1 eV. The transitions between bands are smeared by 0.1 eV, and their lifetimes, which would smooth peaks and dips, are left out.", "A reflectance is a flat surface's at normal incidence, and the colour is that of its mirror reflection in daylight. They and ε are means over polarisations. The film is free-standing and has that mean ε, and the sunlight is AM1.5G. The sphere is far smaller than the wavelength, and a value for a range is a mean over photon energy. The dip is the lowest clear local minimum from 390 to 750 nm, and its place is only rough.", "The lowest plasmon is taken as the first energy at which ε₁ rises through zero with an ε₂ under 2, or under 5 if that zero is sharp. The strongest peak of energy loss can lie far higher."], "structure": {"cell": {"a": 13.674, "b": 4.112, "c": 10.082, "beta": 119.39}, "sites": [["Sr", "2a", 0, 0, 0], ["Y", "4i", 0.1963, 0, 0.784], ["Y", "4i", 0.4053, 0, 0.5968], ["Se", "2c", 0, 0, 0.5], ["Se", "4i", 0.2005, 0, 0.3096], ["Se", "4i", 0.3898, 0, 0.1013]], "relaxed_in": "r²SCAN+rVV10", "starting_structure": "a calculated one from the Alexandria database"}, "values": {"unscreened_plasma_energy_of_free_electrons_eV": 3.74, "least_unscreened_plasma_energy_over_polarisations_eV": 2.63, "polarisation_of_plasmon_and_onset": "in the direction in which the crystal conducts best", "lowest_plasmon_eV": 2.48, "interband_onset_eV": null, "width_of_clear_window_above_plasmon_eV": 0.0, "reflectance_percent": {"450 nm": 8, "550 nm": 46, "633 nm": 67, "650 nm": 70}, "permittivity_at_633_nm": {"ε1": -4.2, "ε2": 2.6}, "dip_in_reflectance": {"wavelength_nm": 420, "reflectance_percent": 6}, "interband_ε2": {"0.5 eV": 58, "0.75 eV": 40, "1 eV": 24, "1.25 eV": 9.4, "1.5 eV": 5.2, "2 eV": 2.3, "3 eV": 1.1, "5 eV": 6.1}, "plasmonic_quality_−ε1/ε2_at_633_nm": 1.6, "colour_CIELAB": {"L*": 74, "a*": 7, "b*": 60, "C*": 61}, "sunlight_absorbed_by_an_opaque_piece_percent": 39, "daylight_through_a_10_nm_film_percent": 79, "width_of_hyperbolic_range_eV": 0.2, "absorption_of_a_small_sphere_in_water_um2_per_um3": {"400 to 700 nm": 42, "700 to 1350 nm": 8.2}, "mean_interband_ε2_from_800_to_2500_nm": 25}, "ground_state": {"method": "r²SCAN+rVV10", "program": "dft", "energy_above_hull_meV_per_atom": 18, "magnetic_order": "none"}, "notes_on_the_results": {"notes": ["The free electrons' plasma energy is 3.74 eV (4.7 along b, 3.6 at 9° from a and 2.6 nearly perpendicular to the ab plane). The plasmon is given for light polarised in the direction in which the crystal conducts best. With the transitions between bands, the lowest plasmon lies at 2.48 eV, where that polarisation's ε₁ rises through zero and ε₂, with the free electrons' part, is 1.2.", "Up to 8 eV, the mean ε₂ of the transitions between bands has a local peak of 7.6 at 6.5 eV. For light polarised in the direction in which the crystal conducts best, the ε₂ of the transitions between bands is already over 1 at 0.3 eV, the lowest energy that is looked at, so no onset is given. But it falls under 1 higher up. Counting only energies below 5 eV, it stays there longest from 2.61 eV, and that stretch ends at 3.36 eV. It is over 1 at the plasmon, so no clear window, in which it would stay under 1, opens there.", "At 633 nm, depending on the polarisation, the reflectance runs from 66 to 68%, a contrast of 3 points by the unrounded values.", "Between 0.5 and 5 eV, a small sphere of it in water absorbs with its most prominent peak at 2.02 eV, where its cross-section for each volume is 91 μm² per μm³ and ε is −3.0 + 1.8i for the polarisation that absorbs most. The sphere's plasmon needs ε₁ near −3.5 and a small ε₂.", "From 0.50 eV to 0.70 eV the crystal is hyperbolic: ε₁ is negative for one polarisation and positive for another, and in both larger in size than ε₂. The loss matters least at 0.60 eV, where ε is −84 + 41i along b and 40 + 27i nearly perpendicular to the ab plane. Its lower end is set by the positive ε₁, and just beyond it ε is 19 + 20i nearly perpendicular to the ab plane. Its upper end is set by the positive ε₁, and just beyond it ε is 53 + 56i nearly perpendicular to the ab plane."]}, "run_times": {"this_property": ["r²SCAN+rVV10 single point with independent-particle optics (10 atoms, 288 k-points, 163 bands, k·p interpolation between the k-points): 67 s on 16 vCPUs (AMD EPYC)."]}}